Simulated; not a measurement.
{"material": "Fm-3m ScAs(100) on P6₃/mcm Nb₅N₆(0001)", "family": "joints between two conductors", "design": {"substrate": "Nb5N6", "film": "ScAs", "fit": 1}, "method": "One abrupt interface between two stoichiometric slabs in vacuum, at 0 K, with the film strained to the substrate. Indices are on the axes of each space group's standard setting. Each crystal was relaxed beforehand in r²SCAN+rVV10 in VASP. The learned potential PET-MAD ranked its faces and endings, and with D3 chose the arrangement, and but for magnetic metals and some other magnets set the film's thinning and inner displacements and each slab's far face, which DFT holds as they are. r²SCAN+rVV10 in our DFT code (PAW, 480 eV, dipole correction) relaxed up to 6 Å on each side of the interface, and the same atoms of each slab alone, for up to three pairs of endings. The values are those of the pair with the highest work of separation less the cost of its two cuts, which is the potential's less what the bare slabs gain in DFT.", "check_against_measurements": {"summary": "The works were compared with published values for 30 pairs. The 6 pairs of solid elements, whose values rest on estimated surface energies, were 0.27 J/m² off (root mean square), but the 24 of a metal on a carbide, nitride or boride, mostly measured as liquid drops and then raised by 28% (the median by which the solid metals' calculated surface energies exceed their liquids' measured surface tensions), were 1.3 J/m² too high on average, and their differences hardly beat predicting none (1.15 against 1.26 J/m²). The work functions of 41 faces, nearly all of elements, were 0.31 eV off, and 0.11 eV too low on average. Works between other compounds, and the distance, are unchecked. About a fifth of the library was added after this comparison: most of its magnets, ordered alloys and semimetals, every crystal of over 24 atoms, and those with Pr, Nd or a noble gas.", "properties": {"work of separation": {"bar": "missed, with an error in a change of 1.18 J/m², against a bar of 0.45 and 1.44 for predicting no change", "least_change_taken_as_resolved": "1.45 J/m²"}, "contact potential": {"bar": "missed, with an error in a change of 0.41 eV, against a bar of 0.30 and 0.82 for predicting no change", "least_change_taken_as_resolved": "0.45 eV"}}}, "warnings": ["Nothing tests how far the two crystals would react in time, or whether this interface could be grown. Other faces, endings or oxygen contents can give very different values."], "caution": "Some of these results are doubtful; see the notes after them.", "substrate": {"formula": "Nb5N6", "space_group": "P6_3/mcm", "lattice_lengths_A": [5.2, 5.2, 10.387], "face": "(0001)", "cells_in_the_ending": 1, "outer_planes_before_relaxing": "Nb, N₃ at 1.3 Å, Nb₃ at 2.6 Å (the cut goes through a plane of Nb₂, and leaves it partly filled, with Nb)", "on_the_relaxed_bare_face": "each element's outermost atom lies at a depth of 0.0 Å for Nb and 0.9 Å for N", "bare_work_function_eV": 3.51}, "film": {"formula": "ScAs", "space_group": "Fm-3m", "lattice_lengths_A": [5.47, 5.47, 5.47], "face": "(100)", "cells_in_the_ending": 1, "outer_planes_before_relaxing": "ScAs, ScAs at 2.7 Å", "on_the_relaxed_bare_face": "each element's outermost atom lies at a depth of 0.0 Å for As and 0.2 Å for Sc", "note": "The lattice lengths are the unstrained crystal's, and the bare levels the strained film's.", "bare_work_function_eV": 4.39}, "fit": "5 cells of ScAs(100) on 3 of Nb₅N₆(0001), with [001] along [11-20], in 70.2 Å² and 149 atoms; the film is strained by −1.2% and −4.9% in the plane and +1.4% along its normal", "values": {"work_of_separation_J_per_m2": 1.67, "shortest_distance_across_A": 2.67, "contact_potential_eV": 0.88}, "standard_errors": {}, "definitions": {"work_of_separation_J_per_m2": "The energy to part the interface into two relaxed slabs, with the film still strained.", "shortest_distance_across_A": "The shortest distance between an atom of the substrate and one of the film.", "contact_potential_eV": "The film's work function less the substrate's, on the bare faces that join."}, "search": ["the learned potential PET-MAD, with D3's dispersion, relaxed 32 placings, and has a work of separation of 1.89 J/m² for this one", "Nb₅N₆ ends, before relaxing and in one cell of its face, in Nb, N₃ at 1.3 Å, Nb₃ at 2.6 Å (the cut goes through a plane of Nb₂, and leaves it partly filled, with Nb)", "ScAs ends, before relaxing and in one cell of its face, in ScAs, ScAs at 2.7 Å"], "other_endings": [], "bonding": "shortest distance across 2.67 Å (As–Nb, the film's atom first); contacts within 1.17 times their covalent radii and 0.7 Å of both atoms' shortest: As–Nb 7.1 per nm² at 2.67–2.95 Å, Sc–Nb 7.1 per nm² at 3.21–3.51 Å", "structure": {"cell_A": [[5.2, 0.0, 0.0], [-2.6, 13.509, 0.0], [0.0, 0.0, 43.2]], "symbols": "Nb N N N Nb Nb Nb N N N Nb Nb N N N Nb Nb Nb N N N Nb Nb N N N Nb Nb Nb N N N Nb Nb N N N Nb Nb Nb N N N Nb Nb N N N Nb Nb Nb N N N Nb Nb N N N Nb Nb Nb N N N Nb Nb N N N Nb Nb Nb N N N Nb Nb N N N Nb Nb Nb N N N Nb Nb N N N Nb Nb Nb N N N Nb Sc As Sc As Sc As Sc As Sc As Sc As Sc As Sc As Sc As Sc As Sc As Sc As Sc As Sc As Sc As Sc As Sc As Sc As Sc As Sc As Sc As Sc As Sc As Sc As Sc As", "substrate_atoms": 99, "positions_from_the_learned_potential_A": [[2.6, 1.5, 7.31], [4.28, 1.51, 8.21], [1.76, 2.94, 8.2], [1.77, 0.04, 8.21], [3.48, 3.05, 9.56], [0.91, 13.47, 9.56], [0.82, 1.48, 9.56], [1.77, 0.01, 10.87], [4.31, 1.52, 10.87], [1.73, 2.96, 10.87], [0.0, 3.0, 12.14], [2.6, 1.5, 12.15], [3.43, 0.0, 13.42], [3.48, 2.97, 13.42], [0.88, 1.53, 13.42], [4.36, 1.46, 14.75], [1.69, 0.0, 14.75], [1.76, 3.04, 14.75], [3.48, 2.97, 16.08], [0.88, 1.53, 16.08], [3.43, 0.0, 16.08], [2.6, 1.49, 17.35], [-0.01, 3.0, 17.35], [4.3, 1.53, 18.62], [1.72, 2.96, 18.61], [1.76, 0.01, 18.61], [3.47, 3.05, 19.94], [0.9, 13.47, 19.94], [0.79, 1.48, 19.93], [1.75, 0.04, 21.27], [4.22, 1.51, 21.29], [1.73, 2.94, 21.27], [2.52, 1.5, 22.23], [0.0, 6.0, 7.31], [1.68, 6.01, 8.21], [-0.84, 7.45, 8.2], [-0.83, 4.54, 8.21], [0.88, 7.55, 9.56], [0.91, 4.46, 9.56], [3.42, 5.99, 9.56], [-0.83, 4.51, 10.87], [1.71, 6.03, 10.87], [-0.87, 7.47, 10.87], [2.6, 7.5, 12.14], [0.0, 6.0, 12.15], [0.83, 4.5, 13.42], [0.88, 7.47, 13.42], [3.48, 6.04, 13.42], [1.76, 5.96, 14.75], [4.29, 4.5, 14.75], [-0.84, 7.55, 14.75], [0.88, 7.47, 16.08], [3.48, 6.04, 16.08], [0.83, 4.5, 16.08], [-0.0, 6.01, 17.35], [2.6, 7.51, 17.36], [1.71, 6.04, 18.62], [-0.87, 7.47, 18.65], [-0.84, 4.51, 18.6], [0.89, 7.56, 19.97], [0.9, 4.46, 19.91], [3.42, 5.98, 19.95], [-0.82, 4.53, 21.22], [1.68, 5.99, 21.25], [-0.82, 7.39, 21.32], [0.03, 5.93, 22.26], [2.6, 10.5, 7.31], [-0.92, 10.52, 8.21], [1.76, 11.95, 8.2], [1.77, 9.05, 8.21], [-1.72, 12.06, 9.56], [-1.69, 8.96, 9.56], [0.82, 10.49, 9.56], [1.77, 9.01, 10.87], [-0.89, 10.53, 10.87], [1.73, 11.97, 10.87], [0.0, 12.0, 12.14], [2.6, 10.5, 12.15], [3.43, 9.01, 13.42], [-1.72, 11.98, 13.42], [0.88, 10.54, 13.42], [-0.84, 10.47, 14.75], [1.69, 9.01, 14.75], [1.76, 12.05, 14.75], [-1.72, 11.98, 16.08], [0.88, 10.54, 16.08], [3.43, 9.01, 16.08], [2.61, 10.49, 17.36], [-0.01, 12.0, 17.35], [-0.89, 10.52, 18.62], [1.72, 11.97, 18.6], [1.78, 9.01, 18.65], [-1.73, 12.06, 19.91], [-1.68, 8.96, 19.97], [0.82, 10.49, 19.94], [1.8, 9.1, 21.32], [-0.93, 10.54, 21.25], [1.76, 11.97, 21.22], [2.63, 10.58, 22.25], [4.01, 1.51, 35.68], [1.41, 1.51, 35.89], [1.41, 1.51, 33.04], [4.01, 1.5, 33.01], [4.01, 1.5, 30.27], [1.41, 1.5, 30.27], [1.48, 1.5, 27.54], [4.08, 1.5, 27.52], [4.17, 1.51, 24.92], [1.55, 1.51, 24.71], [-1.19, 6.91, 35.68], [1.41, 6.91, 35.89], [1.41, 6.91, 33.04], [-1.19, 6.91, 33.01], [-1.19, 6.91, 30.27], [1.41, 6.91, 30.27], [1.33, 6.89, 27.53], [-1.26, 6.91, 27.55], [-1.33, 6.94, 24.97], [1.28, 6.9, 24.59], [1.41, 4.21, 35.68], [4.01, 4.21, 35.89], [4.01, 4.21, 33.04], [1.41, 4.21, 33.01], [1.41, 4.2, 30.27], [4.01, 4.2, 30.27], [4.04, 4.22, 27.52], [1.44, 4.2, 27.51], [1.47, 4.2, 24.9], [4.07, 4.24, 24.42], [-1.19, 12.32, 35.68], [1.41, 12.31, 35.89], [1.41, 12.31, 33.04], [-1.19, 12.31, 33.01], [-1.19, 12.31, 30.27], [1.41, 12.31, 30.27], [1.44, 12.3, 27.52], [-1.16, 12.32, 27.51], [-1.13, 12.32, 24.9], [1.46, 12.29, 24.42], [1.41, 9.61, 35.68], [-1.19, 9.61, 35.89], [-1.19, 9.61, 33.04], [1.41, 9.61, 33.01], [1.41, 9.61, 30.27], [-1.19, 9.61, 30.27], [-1.26, 9.63, 27.53], [1.34, 9.6, 27.55], [1.27, 9.58, 24.97], [-1.32, 9.62, 24.59]], "relaxed_positions_A": [[2.6, 1.5, 7.31], [4.28, 1.51, 8.21], [1.76, 2.94, 8.2], [1.77, 0.04, 8.21], [3.48, 3.05, 9.56], [0.91, 13.47, 9.56], [0.82, 1.48, 9.56], [1.77, 0.01, 10.87], [4.31, 1.52, 10.87], [1.73, 2.96, 10.87], [0.0, 3.0, 12.14], [2.6, 1.5, 12.15], [3.43, 0.0, 13.42], [3.48, 2.97, 13.42], [0.88, 1.53, 13.42], [4.36, 1.46, 14.75], [1.69, 0.0, 14.75], [1.76, 3.04, 14.75], [3.48, 2.97, 16.08], [0.88, 1.53, 16.08], [3.43, 0.0, 16.08], [2.59, 1.5, 17.38], [-0.0, 3.0, 17.32], [4.3, 1.52, 18.59], [1.72, 2.97, 18.58], [1.75, 0.01, 18.58], [3.47, 3.06, 19.92], [0.9, 13.47, 19.92], [0.79, 1.48, 19.91], [1.75, 0.04, 21.23], [4.23, 1.52, 21.27], [1.73, 2.95, 21.23], [2.52, 1.5, 22.22], [0.0, 6.0, 7.31], [1.68, 6.01, 8.21], [-0.84, 7.45, 8.2], [-0.83, 4.54, 8.21], [0.88, 7.55, 9.56], [0.91, 4.46, 9.56], [3.42, 5.99, 9.56], [-0.83, 4.51, 10.87], [1.71, 6.03, 10.87], [-0.87, 7.47, 10.87], [2.6, 7.5, 12.14], [0.0, 6.0, 12.15], [0.83, 4.5, 13.42], [0.88, 7.47, 13.42], [3.48, 6.04, 13.42], [1.76, 5.96, 14.75], [4.29, 4.5, 14.75], [-0.84, 7.55, 14.75], [0.88, 7.47, 16.08], [3.48, 6.04, 16.08], [0.83, 4.5, 16.08], [-0.01, 6.02, 17.38], [2.6, 7.51, 17.34], [1.71, 6.03, 18.59], [-0.87, 7.48, 18.62], [-0.85, 4.51, 18.57], [0.89, 7.56, 19.95], [0.91, 4.47, 19.89], [3.42, 5.98, 19.93], [-0.81, 4.53, 21.18], [1.68, 6.0, 21.23], [-0.82, 7.39, 21.3], [0.04, 5.92, 22.24], [2.6, 10.5, 7.31], [-0.92, 10.52, 8.21], [1.76, 11.95, 8.2], [1.77, 9.05, 8.21], [-1.72, 12.06, 9.56], [-1.69, 8.96, 9.56], [0.82, 10.49, 9.56], [1.77, 9.01, 10.87], [-0.89, 10.53, 10.87], [1.73, 11.97, 10.87], [0.0, 12.0, 12.14], [2.6, 10.5, 12.15], [3.43, 9.01, 13.42], [-1.72, 11.98, 13.42], [0.88, 10.54, 13.42], [-0.84, 10.47, 14.75], [1.69, 9.01, 14.75], [1.76, 12.05, 14.75], [-1.72, 11.98, 16.08], [0.88, 10.54, 16.08], [3.43, 9.01, 16.08], [2.6, 10.49, 17.39], [-0.0, 12.0, 17.32], [-0.89, 10.52, 18.59], [1.72, 11.98, 18.57], [1.77, 9.01, 18.62], [-1.73, 12.07, 19.89], [-1.68, 8.97, 19.95], [0.82, 10.49, 19.92], [1.81, 9.11, 21.3], [-0.92, 10.55, 21.23], [1.76, 11.97, 21.18], [2.64, 10.59, 22.24], [4.03, 1.51, 35.69], [1.43, 1.51, 35.9], [1.43, 1.51, 33.05], [4.03, 1.5, 33.02], [4.03, 1.5, 30.28], [1.43, 1.5, 30.28], [1.51, 1.5, 27.56], [4.1, 1.5, 27.54], [4.22, 1.5, 24.93], [1.6, 1.5, 24.72], [-1.17, 6.91, 35.69], [1.43, 6.91, 35.9], [1.43, 6.91, 33.05], [-1.17, 6.91, 33.02], [-1.17, 6.91, 30.28], [1.43, 6.91, 30.28], [1.37, 6.9, 27.55], [-1.23, 6.91, 27.55], [-1.33, 6.96, 24.96], [1.28, 6.89, 24.58], [1.43, 4.21, 35.69], [4.03, 4.21, 35.9], [4.03, 4.21, 33.05], [1.43, 4.21, 33.02], [1.43, 4.2, 30.28], [4.03, 4.2, 30.28], [4.06, 4.21, 27.55], [1.46, 4.2, 27.51], [1.53, 4.19, 24.91], [4.12, 4.24, 24.38], [-1.17, 12.32, 35.69], [1.43, 12.31, 35.9], [1.43, 12.31, 33.05], [-1.17, 12.31, 33.02], [-1.17, 12.31, 30.28], [1.43, 12.31, 30.28], [1.46, 12.3, 27.55], [-1.14, 12.31, 27.51], [-1.07, 12.32, 24.9], [1.52, 12.28, 24.38], [1.43, 9.61, 35.69], [-1.17, 9.61, 35.9], [-1.17, 9.61, 33.05], [1.43, 9.61, 33.02], [1.43, 9.61, 30.28], [-1.17, 9.61, 30.28], [-1.24, 9.62, 27.55], [1.37, 9.61, 27.55], [1.27, 9.55, 24.97], [-1.32, 9.63, 24.58]], "largest_force_eV_per_A": 0.038}, "notes_on_the_results": {"warnings": ["ScAs has few states at its Fermi level, which its faces, strain or doping can therefore move, and it's calculated without spin–orbit coupling."]}, "run_times": ["structure search with the learned potential PET-MAD and D3 (149 atoms): 303 s on 16 vCPUs (AMD EPYC).", "r²SCAN+rVV10 relaxation of a slab in our DFT code, 2 runs (50 to 149 atoms): 38 to 988 s each on 16 vCPUs (Intel Xeon).", "r²SCAN+rVV10 single point of a slab in our DFT code (149 atoms): 676 s on 60 vCPUs (Intel Xeon).", "r²SCAN+rVV10 relaxation of a slab in our DFT code (99 atoms): 356 s on 16 vCPUs (AMD EPYC).", "r²SCAN+rVV10 single point of a slab in our DFT code (99 atoms): 1,211 s on 16 vCPUs (AMD EPYC).", "r²SCAN+rVV10 single point of a slab in our DFT code (50 atoms): 324 s on 16 vCPUs (Intel Xeon)."]}